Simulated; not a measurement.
{"formula": "Ag2GaBS4", "space_group": "I-4", "property": "point defect", "of": {"defect": "Sr on Ag's site", "site": ["Ag", "2c", 0, 0.5, 0.25]}, "method": {"name": "r²SCAN supercell at one k-point, searched from several starting structures in PBEsol, corrected for its size, and set against HSE06's band edges", "program": "VASP 6.6.1, with our DFT code for the band edges and the permittivity, and pydefect 0.10.1 for the correction", "known_error": "Twenty donors' levels were 0.15 eV from measured ones on average, but the seven deeper than 0.1 eV were 0.4 off and the worst 1.4; formation energies were 0.5 eV off for Schottky and Frenkel pairs, nearly all in halides, and a like calculation of neutral oxygen vacancies was 0.8 eV off."}, "notes": ["Only the nearest neighbours are listed, so longer bonds may be left out.", "The remaining notes are on the crystal's structure and ground state.", "r²SCAN puts Cu's and Ag's filled d levels too high, so such a compound's gap is typically 0.6 to 1.1 eV too narrow, and can close."], "caution": "Some of these results are doubtful; see the notes after them.", "structure": {"cell": {"a": 5.611, "c": 9.543}, "sites": [["Ag", "2a", 0, 0, 0], ["Ag", "2c", 0, 0.5, 0.25], ["Ga", "2b", 0, 0, 0.5], ["B", "2d", 0, 0.5, 0.75], ["S", "8g", 0.1853, 0.2802, 0.637]], "relaxed_in": "r²SCAN", "starting_structure": "a calculated one from the Alexandria database"}, "values": {"stable_charges": null, "transition_levels": null, "formation_energy_with_fermi_level_at_valence_band_top_eV": null, "formation_energy_with_fermi_level_in_mid_gap_eV": null}, "ground_state": {"method": "r²SCAN", "program": "our DFT code", "energy_above_hull_meV_per_atom": 20, "magnetic_order": "none"}, "notes_on_the_results": {"notes": ["Charges from +1 to −3 were calculated, in a supercell of 48 atoms whose images lie 10.1 Å apart. There, at one mean-value k-point, away from Γ, VASP relaxed 19 defect structures with PBEsol, and then, with r²SCAN, the best at each charge that the defect held. A relaxation stops, often at its first step in the second functional, once it is predicted to gain under 4 meV more in the first or 8 meV in the second, and that gain is counted. One that runs out of steps may have up to 50 meV left. The size correction (after Kumagai and Oba) uses a static permittivity of 9.0 to 9.5 by axis. Of two sites it is on the one that is lowest at a charge of +1, by 0.60 eV in PBEsol. Its other charges were started only there, and on another site its levels may differ.", "The band edges are HSE06's, by our DFT code, 2.8 eV apart. Aligned by the mean electrostatic potential, HSE06's valence-band top lies 0.51 eV below r²SCAN's, and its conduction-band bottom 0.21 eV above r²SCAN's, whose gap is 2.09 eV with the supercell's settings. Unless it is said below, a deep level stays put while those edges move, so its depth changes by that edge's shift.", "The defect's levels aren't settled, since at a charge of −1 and −3 the whole cell rearranged. Started from the same rearrangement, the perfect supercell gains nothing that matters in PBEsol, so the rearrangement is the defect's own, and reaches too far for this cell.", "The study goes on without counting those runs of the defect, so none of the numbers below is settled. That leaves no calculated state at a charge of −3, though one there may be stable. It may lie far lower, so any formation energy below may be far too high, and any charge beyond those that were calculated is a guess. As the Fermi level rises through the gap, the defect's charge goes from +1 to 0, then −1. (+1/0) lies 2.58 eV above the valence-band top and 0.24 eV below the conduction-band bottom: its electron traps itself on and around one Ga (one with 4 S neighbours). That comes from the closed shell's own orbital, counted from the band edge, which avoids the self-interaction that spreads such a carrier. This level moves with that edge, so HSE06's shift is no part of its depth. In our tests an electron that spreads this far over its neighbours came out up to 1 eV deeper than in HSE06, where that charge often wasn't stable. (0/−1) lies 2.71 eV above the valence-band top and 0.11 eV below the conduction-band bottom.", "At a charge of +1, it has 4 S at 2.82 Å, where Ag had 4 S at 2.60 Å. At a charge of −1, it has 5 S at 2.80 to 3.20 Å, 1 Ga at 2.96 Å and 2 Ag at 3.34 to 3.41 Å, where Ag had 4 S at 2.60 Å, and lies 0.8 Å off the site. At a charge of 0 the defect has the trapped electron. 32% of its orbital is on one Ga, with 35% in all on three S nearby. The Ga's 4 bonds to S, of 2.26 to 2.31 Å, lengthen by between 0.08 and 0.30 Å. The Ga moves 0.48 Å relative to those neighbours.", "Formation energy, not settled: 1.75 eV with the Fermi level in mid-gap (0.34 eV at the valence-band top and 2.80 eV at the conduction-band bottom), under the conditions of growth that favour the defect most, with chemical potentials, counted from the elements at 0 K, of −4.73 eV for Sr and 0.00 eV for Ag, in equilibrium with elemental Ag, solid AgBS₂ (structure by analogy) and solid SrB₂S₄ from the Materials Project. These energies put the crystal 20 meV per atom above its competing phases of other formulas, which is within the functional's error, so it is taken as level with them, which narrows the chemical potentials' range or fixes them.", "At a charge of 0 the defect can capture a hole from the valence-band top, which frees 2.58 eV. Its luminescence isn't settled, since its levels aren't, so these numbers are only for information. The atoms then move, by 8.7 amu^½ Å in mass-weighted distance, and give 0.99 eV to phonons, so the emission peaks at 1.59 eV. Of that relaxation, 0.09 eV is the correction for the cell's size, mostly for the ions' polarisation beyond it. The motion and its forces are only those within the cell. By the forces that set off that motion, the phonons' mean energy is 28 meV, and so the Huang–Rhys factor is 35. That makes the band 0.39 eV wide at half its height in the cold, and 0.56 eV at 300 K. The two states' parabolas cross 0.63 eV up, which is the classical barrier to capture without light. Any error in HSE06's gap passes into these energies.", "At a charge of −1 and −3 at least one starting structure didn't settle, or rearranged the whole cell, and is left out.", "These further numbers aren't settled. States at a charge of −1 and −3 aren't counted, since the whole cell rearranged. If they are counted, then by r²SCAN's own states, at +1, 0, −1, −2 and −3, without the trapped one, (+1/−1) lies 0.66 eV below the conduction-band bottom, and the uncounted state at a charge of −3 misses being stable by 0.10 eV."]}, "run_times": {"this_property": ["Our DFT code, r²SCAN single point (8 atoms, 4×4×4 k-mesh): 8 s on 4 vCPUs (AMD EPYC).", "Our DFT code, HSE06 single point with band energies (8 atoms, 4×4×4 k-mesh, bands at 1 k-point): 25 s on 16 vCPUs (AMD EPYC).", "Our DFT code, r²SCAN single point with band energies (8 atoms, 5×5×5 k-mesh, bands at 4 k-points): 7 s on 4 vCPUs (AMD EPYC).", "Our DFT code, r²SCAN DFPT Γ-point phonons, permittivity and Born charges with their ground state (8 atoms, 5×5×5 k-mesh, further k-points of its own for the field's response): 21 s on 16 vCPUs (AMD EPYC).", "pydefect, finite-size charge corrections, 25 runs: 2 to 4 s each on 4 vCPUs, summing to 54 s.", "Its runs, timed or not, include those on the perfect crystal, and any on an element, but not those behind its hull of competing phases."]}}